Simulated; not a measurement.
{"formula": "GeSeS", "space_group": "P2_1/c", "property": "point defect", "of": {"defect": "S on Se's site"}, "method": {"name": "HSE06 supercell at one k-point, with the atoms held where r²SCAN+rVV10 left them after a search in PBEsol, and corrected for its size", "program": "VASP 6.6.1, with our DFT code for the band gap and the permittivities, and pydefect 0.10.1 for the correction", "known_error": "This sort of defect wasn't checked systematically, but donors' levels deeper than 0.1 eV were 0.3 eV from measured ones on average, and anion vacancies' 0.5 eV."}, "notes": ["Charges from +2 to −2 were calculated, in a supercell of 48 atoms whose images lie 11.5 Å apart. There, at one mean-value k-point, away from Γ, VASP relaxed 14 defect structures with PBEsol, and then, with r²SCAN+rVV10, the best at each charge that the defect held. A relaxation stops, often at its first step in the second functional, once it is predicted to gain under 4 meV more in the first or 8 meV in the second, and that gain is counted. One that runs out of steps may have up to 50 meV left. The size correction (after Kumagai and Oba) uses a static permittivity of 5.7 to 8.2 by axis.", "VASP then ran HSE06 on one of the defect's structures and on the perfect cell, with the atoms held. Those are the states that were stable in r²SCAN or might become so, and the hybrid hasn't tested any other charge. The valence-band top is the perfect cell's highest level, moved by r²SCAN's step from its k-point to the true top, and the gap of 2.6 eV is HSE06's by our DFT code.", "An electron that might trap itself beside it wasn't sought. Only the nearest neighbours are listed, so longer bonds may be left out.", "The remaining notes are on the crystal's structure and ground state.", "The gap in r²SCAN+rVV10 is typically 20 to 30% too narrow, by our tests."], "caution": "Some of these results are doubtful; see the notes after them.", "values": {"host_band_gap_eV": 2.61, "stable_charges": [0], "transition_levels": []}, "structure": {"cell": {"a": 6.207, "b": 8.434, "c": 5.989, "beta": 99.86}, "sites": [["Ge", "4e", 0.1269, 0.1388, 0.1275], ["Se", "4e", 0.2529, 0.6076, 0.5073], ["S", "4e", 0.2533, 0.1385, 0.4985]], "relaxed_in": "r²SCAN+rVV10", "starting_structure": "a calculated one, made by putting other elements into a structure from the Materials Project or the Crystallography Open Database and relaxing it with the learned potential PET-OMat"}, "ground_state": {"method": "r²SCAN+rVV10", "program": "our DFT code", "energy_above_hull_meV_per_atom": 7, "magnetic_order": "none"}, "notes_on_the_results": {"notes": ["The defect is neutral at every Fermi level, with no level found in the gap. No positive state was found to be stable in the gap. No negative state was found to be stable in the gap.", "Counting from the valence-band top, the study from r²SCAN+rVV10's energies, in the same gap, has no level in the gap.", "At a charge of 0, it has 2 Ge at 2.24 Å, where Se had 2 Ge at 2.37 Å.", "HSE06 often makes so wide a gap too narrow, by a few tenths of an eV or, in the widest, by over 2 eV, so levels may lie further from one edge or both than is given, and one just inside the true gap may be missed."]}, "run_times": {"this_property": ["Our DFT code, r²SCAN single point, 2 runs (12 atoms): 9 s (36 k-points) and 17 s (126 k-points) on 4 vCPUs (AMD EPYC).", "Our DFT code, r²SCAN single point with band energies, 2 runs (12 atoms, 36 k-points): 8 s (bands at 56 k-points) and 12 s (bands at 95 k-points) on 16 vCPUs (AMD EPYC).", "Our DFT code, r²SCAN single point with band energies, 3 runs (12 atoms): from 13 s (36 k-points, bands at 30 k-points) to 17 s (60 k-points, bands at 4 k-points) on 4 vCPUs (AMD EPYC), summing to 46 s.", "Our DFT code, HSE06 single point with band energies (12 atoms, 45 k-points, bands at 6 k-points): 2.6 min on 16 vCPUs (AMD EPYC).", "Our DFT code, r²SCAN DFPT Γ-point phonons, permittivity and Born charges with their ground state (12 atoms, 60 k-points, further k-points of its own for the field's response): 53 s on 16 vCPUs (AMD EPYC).", "pydefect, finite-size charge corrections, 15 runs: 2 to 4 s each on 4 vCPUs (AMD EPYC), summing to 42 s.", "Its runs, timed or not, include those on the perfect crystal, and the semilocal search for the defect's structures."]}}